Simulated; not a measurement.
{"formula": "YbCo2", "space_group": "Fd-3m", "property": "orbital make-up of the electronic states", "method": {"name": "r²SCAN, with Löwdin's projections of the states", "program": "our DFT code", "known_error": "In our tests on 61 crystals, our DFT code and VASP agreed within 0.05 eV on a centre and 1 point on a share nine times in ten, but another choice of orbitals often changes a share by 10 to 60% of itself, and typically moves a centre by 0.1 eV, or by 0.3 for an early metal's d and 0.7 for a metal's p."}, "notes": ["Our DFT code projects the states on free atoms' orbitals, made orthogonal by Löwdin's method, and our own script averages over energy, so counts and shares are approximate.", "A shell's centre is the mean energy of the middle 80% of its filled states, over all its element's atoms, and its marks are the means around their 10% and 90% points. Its count includes its share of the bonds, so a formally empty shell has one too.", "Energies are from the Fermi level, and states are counted down to −12 eV, or −17 for Yb 5d. A shell may have gaps between its marks, so its centre is a mean and needn't be a level. Weight in a distant band can pull a mark far out, and the centre too.", "Densities of states are of both spins, and are converged to about 5%, except beside narrow peaks and in dips. Those at the Fermi level are averaged over about 0.1 eV, so beside a steep edge they take in its tail.", "The rest of the states lies in shells that aren't named, such as most elements' outer s, or in no orbital, as between the atoms. Most metals' empty p shells aren't projected on, so their neighbours' counts and shares take in part of that weight.", "The d shell of Yb is wide enough to take in part of the neighbours' states, so its weight in the filled states and at the Fermi level can be too high.", "These states are calculated without spin–orbit coupling, which would split Yb 4f.", "The remaining notes are on the crystal's structure and ground state.", "r²SCAN binds trivalent Yb too weakly, by about 0.6 eV for each Yb atom beyond its usual error, and divalent YbCl₂ by 0.4, in our tests against measurement. It also puts Yb's filled 4f levels too high, which narrows the gap of a compound of divalent Yb or closes it.", "r²SCAN can give a metal moments that are too large, or that the real one lacks, and can choose the wrong order."], "caution": "The crystal's structure or ground state is in some doubt; see the notes after the results.", "values": {"filled_shells": {"Yb 5d": {"electrons_per_atom": 2.3, "centre_eV": -2.73, "lower_mark_eV": -5.1, "upper_mark_eV": -0.7}, "Yb 4f": {"electrons_per_atom": 13.6, "centre_eV": -0.6, "lower_mark_eV": -0.8, "upper_mark_eV": -0.3}, "Co 3d": {"electrons_per_atom": 7.7, "centre_eV": -2.53, "lower_mark_eV": -4.0, "upper_mark_eV": -1.0}}, "states_at_the_fermi_level_per_eV_per_atom": 1.1, "mean_states_per_eV_per_atom_in_ranges_from_the_fermi_level": {"−1.5 to 0 eV": 3.89, "−0.3 to 0 eV": 1.81, "0 to 0.3 eV": 1.49, "0 to 1.5 eV": 1.01}, "shares_at_the_fermi_level_percent": {"Co 3d": 57, "Yb 4f": 29, "Yb 5d": 7, "the rest": 6}, "states_at_the_fermi_level_per_eV_per_atom_of_its_element": {"Yb 5d": 0.24, "Yb 4f": 0.97, "Co 3d": 0.94}}, "structure": {"origin_choice": 2, "cell": {"a": 7.106}, "sites": [["Yb", "8a", 0.125, 0.125, 0.125], ["Co", "16d", 0.5, 0.5, 0.5]], "relaxed_in": "r²SCAN", "starting_structure": "a measured one from the Crystallography Open Database"}, "ground_state": {"method": "r²SCAN", "program": "our DFT code", "energy_above_hull_meV_per_atom": 0, "magnetic_order": "ferromagnetic"}, "notes_on_the_results": {"notes": ["Within 1.5 eV of the Fermi level the density of states, per eV and atom and averaged over about 0.1 eV, is highest (10.56) at −0.70 eV. It stays above half of that from −0.88 to −0.28 eV. Within 1.5 eV of the Fermi level it is lowest (0.65) at the upper end of that range.", "The remaining notes are on the crystal's structure and ground state.", "Spin–orbit coupling takes the ground state's density of states at the Fermi level from 1.10 to 1.49 per eV per atom. So large a change may come from a sharp peak, and is then unreliable."]}, "run_times": {"this_property": ["Our DFT code, r²SCAN single point with density of states (6 atoms, 9×9×9 k-mesh, 16×16×16 k-mesh for the density of states, spin-polarised): 45 s on 4 vCPUs (AMD EPYC)."]}}